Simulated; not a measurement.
{"reaction": "[Fe(C₂H₉N₂)(OH)(H₂O)₄]³⁺ + C₂H₈N₂ ⇌ [Fe(C₂H₈N₂)₂(H₂O)₂]³⁺ + 3 H₂O", "what": "Binding of C₂H₈N₂, to give Fe(III) with 2 × ethylenediamine, at a net charge of +3", "ligand": {"name": "ethylenediamine", "as_a_neutral_molecule": "C₂H₈N₂", "SMILES_without_its_movable_protons,_and_with_its_donors_numbered": "[NH2:1]CC[NH2:2]"}, "about": "An equilibrium in water at 25 °C and infinite dilution, of the sort that decides what wet etches, cleans and polishes dissolve and keep in solution. A complex here has one central atom, and is given in its lowest form found, with whatever number of bound waters that has. Ions and ligands are crossed to fill series, so many of these species would really precipitate, polymerise or react further, or form too slowly to be seen, and none of that is considered.", "series": ["Binding of C₂H₈N₂, to give M(III) with 2 × ethylenediamine, at a net charge of +3", "Binding of L, with a charge of 0, to give Fe(III) with 2 × L, at a net charge of +3", "Binding of C₂H₈N₂, to give Fe(III) with n × ethylenediamine, at a net charge of +3"], "method": {"solvent": "There are two models of the water, both inside a continuum. The fuller one gives each solute 12 explicit outer waters, beyond any that are bound to its centre. The other has no outer waters. The continuum has no hydrogen bonds, and hydrates small or highly charged ions too weakly, so without outer waters a reaction that neutralises charge is often too favourable by many powers of ten.", "structures": "The learned potential OrbMol-v2, with a cheap continuum and corrections from DFT, searched the number of bound waters, the donors, the protons' places, the shape and the conformation. The lowest forms were then relaxed in B3LYP-D4 by PySCF, in C-PCM water with SMD's radii, with def2-SVP on H to F, def2-TZVP on heavier atoms (less the main groups' f functions), and diffuse functions on N, chalcogens and halogens. They were ranked by their free energy in ωB97M-V, the main method, less 8 kJ/mol for each bound water, which is our estimate of its gain from outer waters. The lowest was given outer waters, as were any close second and any likely form with one or two more bound waters, which may last only among outer ones. The lowest of those was then taken, by that method and the potential's vibrations, or by DFT's own where those were in doubt. It's used in every method. The model with no outer waters uses the form from which that cluster was begun, which needn't be its own lowest. Except under its clusters, a species is described below as it is with no outer waters.", "outer_waters": "The learned potential searched about 250 arrangements of the outer waters on that form, and B3LYP-D4 relaxed the whole of the likeliest cluster in which the solute keeps its protons and ligands. Its vibrations are from one-sided differences of DFT's forces, less the potential's estimate of their anharmonic error. A solute X has the chemical potential of X(H₂O)₁₂, less that of (H₂O)₁₂ at a twelfth of the liquid's concentration. One minimum so stands for the liquid's many arrangements. Bound waters may come off as it relaxes, which leaves more than 12 outer ones, and those further ones are subtracted at water's own chemical potential. The solute's conformation isn't searched again among the waters, so it may keep an inner hydrogen bond that they would really open. A free ligand, or an ion with only water's ligands, usually has the mean of two or three independent searches. Any CCSD(T) value with outer waters is ωB97M-V's, plus what CCSD(T) changes in the reaction without them, in which each proton is for this counted as H₃O⁺ less H₂O. There is none if a species has another form among the waters.", "free_energies": "All methods share the terms for nuclear motion: a rigid rotor with B3LYP-D4's unscaled harmonic vibrations, from differences of its forces, with Grimme's free-rotor entropy for modes under about 100 cm⁻¹. Small imaginary wavenumbers, which waters' nearly free turns often give, count as real. The terms include the spin's multiplicity and the symmetry number, which for a complex and its clusters is that of its donors on the nearest ideal polyhedron, halved if it's chiral and its ligand isn't. A linear complex has the whole molecule's, if that is larger. Other forms, conformers and orbital degeneracy aren't counted. Solutes are at 1 mol/L, and water is the pure liquid.", "stand_ins": "So it searched again, with a closed-shell element standing in for the centre, for the forms of [Fe(C₂H₉N₂)(OH)(H₂O)₄]³⁺, and for the forms of [Fe(C₂H₈N₂)₂(H₂O)₂]³⁺. DFT relaxed both results with the real element, and the second was taken if it was clearly lower or a new form.", "energies": "Final energies are single points by PySCF, in the def2-TZVPD basis with density fitting, in SMD's continuum of water at 25 °C, with SMD18's radii for Br and I and at least 2 Å for each metal. Elements past Kr have def2's scalar-relativistic core potentials, and there is no other relativity, no spin–orbit coupling and no counterpoise correction. The second continuum is C-PCM, with 1.2 times the van der Waals radii (1.32 Å for H, and at least 2.4 Å for metals) and no surface tensions. The values in a vacuum are on the same structures. There most ions with two or more negative charges don't bind their last electrons, which only the basis holds in. Open shells are unrestricted. Several fillings of the centre's open shell were tried where its levels lie close. ", "water": "With outer waters, a water molecule's chemical potential is the step from (H₂O)₁₂ to (H₂O)₁₃, by the means of about 16 searches of each. Without them, it's that of one molecule in the continuum, at 55.34 mol/L.", "properties": "Charges, spins and Wiberg's bond orders are of ωB97M-V's orbitals in SMD, in intrinsic atomic orbitals that are built on the free atoms' Hartree–Fock orbitals. The frontier levels are that calculation's too, where the lowest empty one is often a diffuse state, and the dipole is about the centre of mass.", "tests": "Of 464 species that were searched again with twice the starts, 13 came out over 14 kJ/mol lower with outer waters, which is 2.5 powers of ten in a constant, and 13 as much higher. The largest fall was 25 kJ/mol. Of 925 searches of outer waters on ions that had several, 1 ended over 25 kJ/mol above their middle one, or the lower of two. Such a stray is left out, but wouldn't be noticed in a complex with a ligand, which nearly always has only one. In 189 reactions with no outer waters, ωB97M-V/def2-QZVPPD was 2.9 kJ/mol from the main method on average (4.2% of their free energies' mean size). In 189 reactions with no outer waters, ωB97M-V by Psi4 was 0.9 kJ/mol from the main method on average (1.3% of their free energies' mean size).", "runs": "The runs below include those on rival forms, whose warnings needn't apply to the forms that are used."}, "doubts": ["Some of these results are doubtful; see the notes after them."], "results": [{"model": "with 12 outer waters", "equation": "[Fe(C₂H₉N₂)(OH)(H₂O)₄]³⁺ + C₂H₈N₂ ⇌ [Fe(C₂H₈N₂)₂(H₂O)₂]³⁺ + 3 H₂O", "known_error": "Against 553 binding constants that were measured, or follow from measured constants, ωB97M-V's values with 12 outer waters were 2.5 powers of ten off on average (50% of their mean size), with a mean error of +1.8. The other methods' average misses were: PBE0-D3(BJ) 3.3, r²SCAN-D4 2.9, CCSD(T) 2.5 (on 131). Between like-charged cases that differ only in the ion or the ligand, the 2741 changes were off by 67% of their measured mean size, and 92% of the 1754 of a power of ten or more had the right sign. Within one oxidation state, the 2708 changes were off by 67% of their measured mean size, and 92% of the 1736 of a power of ten or more had the right sign. The check of ωB97M-V, whose marks were 2 powers of ten, 50% and 85%, was missed. For the 172 with a ligand that we class, like this one, as binding by two donors, the mean error was +2.3, with a standard deviation of 1.8. For the 19 with this ion, the mean error was +2.4, with a standard deviation of 4.2. For the 21 with this ligand, the mean error was +2.8, with a standard deviation of 1.6. Too few have this case's charges to give an error for those.", "scatter": "Independent searches of one solute's outer waters scatter by about 6 kJ/mol, which here is a standard deviation of about 1.5 in the value.", "log₁₀ K of binding": {"ωB97M-V": 9.9, "PBE0-D3(BJ)": 4.6, "r²SCAN-D4": 7.8}, "agreement": "The 3 methods agree in sign, and span 5.3, or 54% of ωB97M-V's value. They share the structures and the model of the water, whose errors aren't in that spread."}, {"model": "with no outer waters", "equation": "[Fe(C₂H₉N₂)(OH)(H₂O)₄]³⁺ + C₂H₈N₂ ⇌ [Fe(C₂H₈N₂)₂(H₂O)₂]³⁺ + 3 H₂O", "known_error": "Against 553 binding constants that were measured, or follow from measured constants, ωB97M-V's values with no outer waters were 9.3 powers of ten off on average (185% of their mean size), with a mean error of +9.3. The other methods' average misses were: PBE0-D3(BJ) 10.0, r²SCAN-D4 10.1, LC-ωPBE-D3(BJ) 10.4, CCSD(T) 9.1 (on 188). Between like-charged cases that differ only in the ion or the ligand, the 2741 changes were off by 121% of their measured mean size, and 93% of the 1754 of a power of ten or more had the right sign. Within one oxidation state, the 2708 changes were off by 120% of their measured mean size, and 93% of the 1736 of a power of ten or more had the right sign. The check of ωB97M-V, whose marks were 2 powers of ten, 50% and 85%, was missed. For the 172 with a ligand that we class, like this one, as binding by two donors, the mean error was +9.8, with a standard deviation of 4.6. For the 19 with this ion, the mean error was +18.2, with a standard deviation of 9.7. For the 21 with this ligand, the mean error was +5.5, with a standard deviation of 1.2. Too few have this case's charges to give an error for those.", "log₁₀ K of binding": {"ωB97M-V": 10.9, "PBE0-D3(BJ)": 6.5, "r²SCAN-D4": 9.9, "LC-ωPBE-D3(BJ)": 16.4}, "agreement": "The 4 methods agree in sign, and span 9.9, or 91% of ωB97M-V's value. They share the structures and the model of the water, whose errors aren't in that spread.", "in_another_continuum": {"ωB97M-V in C-PCM": 11.3}}], "free_energy's_parts_kJ_per_mol": {"ωB97M-V energy in a vacuum": 22.3, "ωB97M-V SMD solvation": -83.8, "B3LYP-D4 nuclear motion, with spin and symmetry": -0.5, "total with no outer waters": -62.1, "ωB97M-V change to the model with outer waters": 5.8, "total with 12 outer waters": -56.3}, "species": [{"species": "[Fe(C₂H₉N₂)(OH)(H₂O)₄]³⁺", "spin": "sextet", "spins_tried": ["sextet"], "ωB97M-V_⟨S²⟩": 8.756, "coordination_number": 6, "shape": "octahedral", "opposite_each_other": ["H₂O and H₂O", "H₂O and OH", "H₂O and amine N of C₂H₉N₂"], "bonds_to_the_centre": [{"donor": "amine N of C₂H₉N₂", "B3LYP-D4_lengths_Å": [2.143], "ωB97M-V_bond_orders": [0.29]}, {"donor": "OH", "B3LYP-D4_lengths_Å": [1.85], "ωB97M-V_bond_orders": [0.63]}, {"donor": "H₂O", "B3LYP-D4_lengths_Å": [2.083, 2.086, 2.135, 2.149], "ωB97M-V_bond_orders": [0.23, 0.22, 0.19, 0.17]}], "ωB97M-V_charges_e": {"Fe": 1.91, "C₂H₉N₂": 1.11, "H₂O, on average": 0.12, "OH": -0.52}, "ωB97M-V_spin_on_the_centre": 4.32, "the_ligands'_movable_protons_are_on": {"amine N": 1}, "most_positive_proton": {"on": "O", "ωB97M-V_charge_e": 0.45, "B3LYP-D4_bond_length_Å": 0.972}, "ωB97M-V_levels_eV": {"highest filled": -10.994, "lowest empty": -1.636}, "ωB97M-V_dipole_D": 4.62, "ωB97M-V_SMD_solvation_energy_kJ_per_mol": -1748.9, "B3LYP-D4_zero_point_energy_kJ_per_mol": 629.0, "symmetry_number": 1, "searched": {"relaxations by the learned potential": 704, "constitutions ranked by DFT": 52, "forms that DFT began to relax": 26}, "its_clusters_with_outer_waters": [{"hydrogen_bonds_given_to_the_outer_waters": 11, "hydrogen_bonds_taken_from_them": 3, "ωB97M-V_charge_on_them_e": 0.64, "B3LYP-D4_bonds_to_the_centre_Å": {"amine N of C₂H₉N₂": [2.179], "OH": [1.893], "H₂O": [2.024, 2.101, 2.127, 2.127]}, "ωB97M-V_chemical_potential_less_that_with_no_outer_waters_kJ_per_mol": -43.8}]}, {"species": "C₂H₈N₂", "spin": "singlet", "most_positive_proton": {"on": "N", "ωB97M-V_charge_e": 0.289, "B3LYP-D4_bond_length_Å": 1.022}, "ωB97M-V_most_negative_donor's_charge_e": -0.72, "ωB97M-V_levels_eV": {"highest filled": -8.885, "lowest empty": 1.43}, "ωB97M-V_dipole_D": 0.48, "ωB97M-V_SMD_solvation_energy_kJ_per_mol": -39.3, "B3LYP-D4_zero_point_energy_kJ_per_mol": 288.7, "symmetry_number": 2, "searched": {"relaxations by the learned potential": 132, "constitutions ranked by DFT": 1, "forms that DFT began to relax": 5}, "its_clusters_with_outer_waters": [{"hydrogen_bonds_given_to_the_outer_waters": 0, "hydrogen_bonds_taken_from_them": 2, "ωB97M-V_charge_on_them_e": -0.24, "ωB97M-V_chemical_potential_less_that_with_no_outer_waters_kJ_per_mol": 13.5}, {"hydrogen_bonds_given_to_the_outer_waters": 1, "hydrogen_bonds_taken_from_them": 2, "ωB97M-V_charge_on_them_e": -0.2, "ωB97M-V_chemical_potential_less_that_with_no_outer_waters_kJ_per_mol": 15.6}, {"hydrogen_bonds_given_to_the_outer_waters": 1, "hydrogen_bonds_taken_from_them": 2, "ωB97M-V_charge_on_them_e": -0.24, "ωB97M-V_chemical_potential_less_that_with_no_outer_waters_kJ_per_mol": 13.2}]}, {"species": "[Fe(C₂H₈N₂)₂(H₂O)₂]³⁺", "spin": "doublet", "spins_tried": ["sextet", "doublet"], "ωB97M-V_⟨S²⟩": 0.778, "coordination_number": 6, "shape": "octahedral", "opposite_each_other": ["H₂O and amine N of C₂H₈N₂", "H₂O and amine N of C₂H₈N₂", "amine N of C₂H₈N₂ and amine N of C₂H₈N₂"], "bonds_to_the_centre": [{"donor": "amine N of C₂H₈N₂", "B3LYP-D4_lengths_Å": [1.974, 1.98, 2.004, 2.005], "ωB97M-V_bond_orders": [0.47, 0.47, 0.4, 0.4]}, {"donor": "H₂O", "B3LYP-D4_lengths_Å": [1.97, 2.002], "ωB97M-V_bond_orders": [0.3, 0.27]}], "ωB97M-V_charges_e": {"Fe": 1.38, "C₂H₈N₂, on average": 0.62, "H₂O, on average": 0.19}, "ωB97M-V_spin_on_the_centre": 1.09, "most_positive_proton": {"on": "O", "ωB97M-V_charge_e": 0.452, "B3LYP-D4_bond_length_Å": 0.973}, "ωB97M-V_levels_eV": {"highest filled": -11.535, "lowest empty": -0.861}, "ωB97M-V_dipole_D": 4.74, "ωB97M-V_SMD_solvation_energy_kJ_per_mol": -1779.6, "B3LYP-D4_zero_point_energy_kJ_per_mol": 756.0, "symmetry_number": 1.0, "searched": {"relaxations by the learned potential": 2112, "constitutions ranked by DFT": 120, "forms that DFT began to relax": 47}, "other_forms": [{"form": "[Fe(C₂H₉N₂)₂(OH)₂(H₂O)₂]³⁺", "spin": "sextet", "shape": "octahedral", "donors": {"amine N of C₂H₉N₂": 2, "OH": 2, "H₂O": 2}, "the_ligands'_movable_protons_are_on": {"amine N": 2}, "free_energy_above_it_with_no_outer_waters_kJ_per_mol": {"ωB97M-V": -6.9, "PBE0-D3(BJ)": -40.2, "r²SCAN-D4": -22.0, "LC-ωPBE-D3(BJ)": 13.5}}, {"form": "[Fe(C₂H₈N₂)(C₂H₉N₂)(OH)(H₂O)₂]³⁺", "spin": "sextet", "shape": "octahedral", "donors": {"amine N of C₂H₈N₂": 2, "amine N of C₂H₉N₂": 1, "H₂O": 2, "OH": 1}, "the_ligands'_movable_protons_are_on": {"amine N": 1}, "free_energy_above_it_with_no_outer_waters_kJ_per_mol": {"ωB97M-V": -4.2, "PBE0-D3(BJ)": -36.9, "r²SCAN-D4": -8.5, "LC-ωPBE-D3(BJ)": 12.6}}, {"form": "[Fe(C₂H₈N₂)₂(H₂O)₂]³⁺", "spin": "doublet", "shape": "octahedral", "donors": {"amine N of C₂H₈N₂": 4, "H₂O": 2}, "free_energy_above_it_with_no_outer_waters_kJ_per_mol": {"ωB97M-V": -0.1, "PBE0-D3(BJ)": -0.5, "r²SCAN-D4": -0.4, "LC-ωPBE-D3(BJ)": -0.1}}], "B3LYP-D4_harmonic_wavenumbers_cm⁻¹": "49 120 136 154 162 204 208 232 253 260 271 306 308 328 356 384 410 439 458 467 501 520 544 569 580 693 705 758 774 791 862 889 893 903 908 1008 1013 1015 1023 1073 1078 1111 1128 1139 1150 1202 1219 1278 1283 1318 1323 1330 1338 1383 1385 1424 1424 1454 1471 1476 1491 1565 1585 1591 1593 1636 1648 3080 3080 3082 3090 3138 3140 3147 3155 3450 3454 3457 3461 3515 3517 3520 3526 3722 3724 3794 3798", "B3LYP-D4_atoms_Å": "Fe 0.000 0.000 0.000; N 1.777 0.303 -0.805; C 1.943 1.721 -1.223; C 0.610 2.178 -1.776; N -0.429 1.795 -0.784; H 1.840 -0.314 -1.623; H 2.546 0.021 -0.187; H 2.221 2.306 -0.334; H 2.749 1.813 -1.965; H 0.384 1.659 -2.718; H 0.596 3.261 -1.962; H -1.355 1.778 -1.225; H -0.489 2.504 -0.046; N 0.514 -1.754 0.820; C 1.285 -1.521 2.071; C 0.668 -0.317 2.753; N 0.576 0.765 1.733; H 1.054 -2.330 0.165; H -0.337 -2.287 1.029; H 2.329 -1.319 1.795; H 1.261 -2.410 2.718; H 1.266 0.020 3.611; H -0.350 -0.542 3.098; H -0.102 1.475 2.032; H 1.474 1.255 1.657; O -0.555 -0.937 -1.642; O -1.823 -0.228 0.796; H -1.342 -1.505 -1.580; H -0.594 -0.491 -2.506; H -2.302 -1.049 0.587; H -2.458 0.493 0.649", "forms_compared_with_outer_waters": {"about": "Each is from its own search, and as DFT left it. Their free energies are by ωB97M-V and the learned potential's vibrations, and are unsure by about 10 kJ/mol. ", "forms": [{"form": "[Fe(C₂H₈N₂)₂(H₂O)₂]³⁺", "spin": "doublet", "shape": "octahedral", "donors": {"amine N of C₂H₈N₂": 4, "H₂O": 2}, "free_energy_kJ_per_mol": 0}, {"form": "[Fe(C₂H₈N₂)(C₂H₉N₂)(OH)(H₂O)₂]³⁺", "spin": "sextet", "shape": "octahedral", "donors": {"amine N of C₂H₈N₂": 2, "amine N of C₂H₉N₂": 1, "H₂O": 2, "OH": 1}, "the_ligands'_movable_protons_are_on": {"amine N": 1}, "free_energy_kJ_per_mol": 23}, {"form": "[Fe(C₂H₉N₂)₂(OH)₂(H₂O)₂]³⁺", "spin": "sextet", "shape": "octahedral", "donors": {"amine N of C₂H₉N₂": 2, "OH": 2, "H₂O": 2}, "the_ligands'_movable_protons_are_on": {"amine N": 2}, "free_energy_kJ_per_mol": 26}]}, "its_clusters_with_outer_waters": [{"hydrogen_bonds_given_to_the_outer_waters": 10, "hydrogen_bonds_taken_from_them": 1, "ωB97M-V_charge_on_them_e": 0.54, "B3LYP-D4_bonds_to_the_centre_Å": {"amine N of C₂H₈N₂": [1.982, 1.989, 2.003, 2.006], "H₂O": [1.959, 1.97]}, "ωB97M-V_chemical_potential_less_that_with_no_outer_waters_kJ_per_mol": -51.0}], "the_first_cluster's_B3LYP-D4_atoms_Å": "Fe 0.000 0.000 0.000; N 1.792 0.223 -0.833; C 2.011 1.636 -1.236; C 0.685 2.188 -1.719; N -0.322 1.854 -0.686; H 1.846 -0.377 -1.662; H 2.546 -0.066 -0.199; H 2.356 2.191 -0.353; H 2.788 1.703 -2.012; H 0.383 1.705 -2.658; H 0.738 3.273 -1.888; H -1.267 1.926 -1.071; H -0.285 2.528 0.087; N 0.399 -1.829 0.720; C 1.136 -1.725 2.006; C 0.656 -0.472 2.717; N 0.715 0.637 1.735; H 0.948 -2.380 0.047; H -0.484 -2.325 0.860; H 2.206 -1.642 1.773; H 0.985 -2.623 2.621; H 1.280 -0.245 3.595; H -0.384 -0.586 3.048; H 0.171 1.454 2.054; H 1.693 0.944 1.642; O -0.704 -0.754 -1.678; O -1.770 -0.101 0.833; H -1.118 -1.665 -1.616; H -0.071 -0.785 -2.459; H -2.333 -0.925 0.779; H -2.363 0.699 0.851; O -0.889 3.081 2.036; H -0.953 3.840 2.633; H -1.811 2.864 1.767; O 1.073 -0.829 -3.596; H 0.847 -0.430 -4.449; H 1.426 -1.734 -3.790; O -3.659 2.864 -1.574; H -3.343 2.090 -2.104; H -3.114 3.613 -1.859; O -3.233 2.119 0.967; H -3.429 2.447 0.046; H -4.085 2.068 1.427; O -3.130 -2.364 0.722; H -2.759 -2.743 -0.112; H -4.082 -2.273 0.566; O 2.241 -3.308 -1.083; H 2.345 -3.273 -2.065; H 3.090 -3.619 -0.736; O -1.819 -3.150 -1.525; H -2.322 -3.403 -2.314; H -1.150 -3.871 -1.378; O 0.434 -5.419 -3.889; H -0.411 -5.257 -4.337; H 0.225 -5.391 -2.926; O -2.847 0.627 -2.896; H -2.102 0.169 -2.448; H -2.532 0.789 -3.798; O 2.131 -3.304 -3.827; H 2.894 -3.448 -4.406; H 1.523 -4.079 -3.965; O 3.688 0.617 1.434; H 4.093 0.044 2.103; H 4.335 1.324 1.289; O 0.106 -4.996 -1.175; H 0.930 -4.471 -1.011; H 0.049 -5.655 -0.467"}], "notes_on_the_results": {"doubts": ["C₂H₈N₂: In a cluster with outer waters: It has an imaginary wavenumber of 102i cm⁻¹, which was counted as real, so it may not be a minimum."]}, "run_times": ["a search by a learned potential (OrbMol-v2, with a cheap continuum), with single points by B3LYP-D4 in C-PCM water in PySCF, 3 runs (3 to 31 atoms): 18 to 547 s each on 8 vCPUs (AMD EPYC).", "relaxation of the likeliest forms by B3LYP-D4 in C-PCM water, in PySCF, 12 runs (28 to 37 atoms): 492 to 3,734 s each on 16 vCPUs (AMD EPYC, Intel Xeon).", "a search by a learned potential (OrbMol-v2, with a cheap continuum), with single points and forces by B3LYP-D4 in C-PCM water in PySCF, 2 runs (31 atoms): 1,046 to 2,382 s each on 8 vCPUs (AMD EPYC).", "a search by a learned potential (OrbMol-v2, with a cheap continuum and a closed-shell stand-in for the centre), with single points and forces by B3LYP-D4 in C-PCM water in PySCF (28 atoms): 796 s on 8 vCPUs (AMD EPYC).", "relaxation of the likeliest forms by B3LYP-D4 in C-PCM water, in PySCF, 2 runs (3 to 12 atoms): 17 to 76 s each on 4 vCPUs (AMD EPYC).", "vibrations by B3LYP-D4 in C-PCM water, in PySCF, 2 runs (3 to 12 atoms): 5 to 132 s each on 4 vCPUs (AMD EPYC).", "def2-TZVPD single points in PySCF, in four functionals in SMD water, and in ωB97M-V also in C-PCM and a vacuum, 11 runs (3 to 31 atoms): 11 to 2,282 s each on 4 vCPUs (AMD EPYC, Intel Xeon).", "vibrations by B3LYP-D4 in C-PCM water, in PySCF, 3 runs (28 to 31 atoms): 1,178 to 2,163 s each on 16 vCPUs (AMD EPYC).", "a search of outer waters by a learned potential (OrbMol-v2, with a cheap continuum), 8 runs (48 to 73 atoms): 456 to 1,805 s each on 32 vCPUs (AMD EPYC, Intel Xeon).", "relaxation with outer waters by B3LYP-D4 in C-PCM water, in PySCF, 5 runs (64 to 73 atoms): 1,175 to 3,033 s each on 32 vCPUs (AMD EPYC, Intel Xeon).", "vibrations with outer waters by B3LYP-D4 in C-PCM water, in PySCF, 13 runs (48 to 67 atoms): 1,394 to 3,412 s each on 32 vCPUs (AMD EPYC, Intel Xeon).", "def2-TZVPD single points in PySCF, in three functionals in SMD water, 5 runs (64 to 73 atoms): 1,422 to 2,436 s each on 32 vCPUs (AMD EPYC, Intel Xeon).", "relaxation with outer waters by B3LYP-D4 in C-PCM water, in PySCF, 3 runs (48 atoms): 734 to 1,024 s each on 16 vCPUs (AMD EPYC).", "def2-TZVPD single points in PySCF, in three functionals in SMD water, 3 runs (48 atoms): 549 to 678 s each on 16 vCPUs (AMD EPYC).", "a search by a learned potential (OrbMol-v2, with a cheap continuum), with single points by B3LYP-D4 in C-PCM water in PySCF, 3 runs (37 to 40 atoms): 444 to 848 s each on 16 vCPUs (AMD EPYC, Intel Xeon).", "a search by a learned potential (OrbMol-v2, with a cheap continuum), with single points and forces by B3LYP-D4 in C-PCM water in PySCF, 4 runs (37 to 40 atoms): 870 to 1,624 s each on 16 vCPUs (AMD EPYC, Intel Xeon).", "a search by a learned potential (OrbMol-v2, with a cheap continuum and a closed-shell stand-in for the centre), with single points and forces by B3LYP-D4 in C-PCM water in PySCF (37 atoms): 1,234 s on 16 vCPUs (AMD EPYC).", "def2-TZVPD single points in PySCF, in four functionals in SMD water, and in ωB97M-V also in C-PCM and a vacuum, 14 runs (34 to 37 atoms): 1,141 to 1,906 s each on 8 vCPUs (AMD EPYC, Intel Xeon).", "vibrations by B3LYP-D4 in C-PCM water, in PySCF, 2 runs (34 to 37 atoms): 969 to 1,914 s each on 32 vCPUs (AMD EPYC, Intel Xeon)."]}